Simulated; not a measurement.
{"conductor": "Cu (fcc)", "boundary": "Σ11 (113)[1-10] symmetric tilt boundary", "disorientation_deg": 50.5, "guest": "Ti", "series": ["The resistance that guests add to the Σ11 (113)[1-10] symmetric tilt boundary of Cu (fcc)", "The resistance that Ti adds to conductors' grain boundaries"], "method": "Landauer transmission at zero bias between two semi-infinite perfect crystals, from plane-wave PAW DFT in our DFT code, in r²SCAN, PBEsol and LAK (the meta-GGA of Lebeda, Aschebrock and Kümmel), all on one structure. The junction's potential comes from a slab of 90 atoms, with about 15 Å or more of each crystal, k-points that span 38 Å or more, a Gaussian smearing of 0.1 eV and no search for lower electronic states. Each crystal's potential comes from a bulk run of its own. The plane waves fade out smoothly around 450 eV in r²SCAN, 360 eV in PBEsol and 570 eV in LAK. The conductance per area, G, is averaged over the electrons' energies at 300 K, with the atoms at rest, and is summed over 721 inequivalent k-points in r²SCAN, which the program refined. With G₁ and G₂ the perfect crystals' ballistic conductances, the specific resistance is 1/G − (1/G₁ + 1/G₂)/2, a formula that takes the arriving electrons' directions to be randomised. 1 fΩ m² is 10⁻¹⁵ Ω m². Those sizes and methods are of the cell with 4.72 guests per nm². The clean boundary has the same cutoffs, in its own repeat.", "structure_found_by": "The clean boundary is flat, ordered and at 0 K. 2,376 trials on interatomic potentials, ranked by the learned potential PET-MAD, proposed its forms. r²SCAN relaxed the best in a periodic bicrystal, whose boundaries are about 12 Å apart, and this is the lowest that ended soundly, or the simplest that ties with it. It was then set between two perfect crystals at r²SCAN's lattice, which were held at the offset of that bicrystal's grains, and r²SCAN relaxed the 18 Å between them again, in a slab with about 7 Å or more of each. At 1.18 guests per nm², a learned potential proposed the guest's sites, r²SCAN relaxed 4 of them, and the lowest sound one was taken. Each denser cell starts from that site in a smaller repeat, with no new search, so it needn't be the lowest form at its coverage, and whether it would form wasn't calculated. Every cell was relaxed as a bicrystal with guests at one of its two boundaries, whose grains could part and slide, and then between perfect crystals as the clean one was. The guests are an ordered array, and not a random one. The dilute guest had no moment over 0.1 μB, so no cell has spin.", "tests": "On 15 ordered grain boundaries in 11 conductors, 25 Å of each crystal in the slab changed the resistance by at most 0.5%. Relaxing a region about 10 Å thicker around each of those boundaries changed its resistance by at most 2%. As a second code, SIESTA with TBtrans repeated 200 of our smaller ordered boundaries in PBEsol, on the same structures and by the same formula. Of those, 95 had a guest, and 183 were drawn at random. It gave no result on 2 more. Our DFT code's whole resistance differed from SIESTA's by a median 1.3%, and by at most 20%. In seven null tests, in which the guest was the host's own atom in a shaken supercell, the resistance came within 1.5% of the clean boundary's, and our margin for a real change is twice that. Without the refined run, what the guests add in the main method moved by a median 0.2% of the clean boundary's resistance, and by at most 3%, in 51 cells of 19 cases. A null test at copper's coherent twin was then 3.6% off, so without that run the margin is 7% at a boundary that reflects under a tenth.", "lab_check": "We found no usable measurement of what a known amount of an impurity adds to a boundary's resistance. On elemental metals' clean boundaries this method missed its lab check, as in earlier studies, since real polycrystals resisted up to several times as much.", "the_dilute_site": {"about": "In r²SCAN, PBEsol and RPBE, on r²SCAN's structures, scaled to each method's lattice, at a fixed length and at 0 K. A negative energy favours the boundary over the guest's lowest site in the bulk. In 20 tests, twice the area moved such an energy by about 0.04 eV on average (3 to 6% of the mean size), and by 0.2 eV at most. The lab check above isn't of these energies.", "sort": "in place of Cu", "distance_from_the_boundary's_plane_A": 0.0, "segregation_energy_eV": {"r²SCAN": -0.17, "PBEsol": -0.18, "RPBE": -0.14}}, "by_coverage": [{"guests_per_nm2": 1.18, "guests'_spacing_along_their_rows_and_between_those_A": [9.8, 8.7], "doubts": ["Some of these results are doubtful; see the notes after them."], "results": {"r²SCAN": {"specific_resistance_fOhm_m2": 0.268, "conductance_per_fOhm_m2": 0.8698, "perfect_crystal's_ballistic_conductance_per_fOhm_m2": 1.13, "percent_of_channels_reflected": 23.3, "program's_estimate_of_the_k_sum's_error_in_the_conductance_percent": 0.6}, "PBEsol": {"specific_resistance_fOhm_m2": 0.27, "conductance_per_fOhm_m2": 0.8702, "perfect_crystal's_ballistic_conductance_per_fOhm_m2": 1.14, "percent_of_channels_reflected": 23.5, "program's_estimate_of_the_k_sum's_error_in_the_conductance_percent": 0.6}, "LAK": {"specific_resistance_fOhm_m2": 0.268, "conductance_per_fOhm_m2": 0.8685, "perfect_crystal's_ballistic_conductance_per_fOhm_m2": 1.13, "percent_of_channels_reflected": 23.3, "program's_estimate_of_the_k_sum's_error_in_the_conductance_percent": 0.6}}, "clean_boundary's_specific_resistance_fOhm_m2": {"r²SCAN": 0.065, "PBEsol": 0.0651, "LAK": 0.067}, "added_resistance_fOhm_m2": {"r²SCAN": 0.203, "PBEsol": 0.205, "LAK": 0.201}, "added_as_percent_of_the_clean": {"r²SCAN": 313, "PBEsol": 314, "LAK": 300}, "agreement": "All 3 methods with a value have it raise the resistance, by 300% to 314%.", "in_r²SCAN": {"guest's_neighbours_within_1.25_times_its_shortest_bonds_A": {"Cu": [2.57, 2.57, 2.57, 2.57, 2.61, 2.61, 2.61, 2.61, 2.67, 2.67, 2.67, 2.67]}, "widening_over_the_clean_boundary_A": 0.06, "grains'_slide_from_the_start_A": 0.0, "largest_change_in_a_distance_under_3.5_A_from_the_start_A": 0.01, "guest's_Bader_charge_e": 1.41}, "notes_on_the_results": {"doubts": ["In r²SCAN and PBEsol and LAK this cell or the clean one lacks the second, refined self-consistent run, so their difference is less sure."]}}, {"guests_per_nm2": 3.14, "guests'_spacing_along_their_rows_and_between_those_A": [5.7, 5.6], "doubts": ["Some of these results are doubtful; see the notes after them."], "results": {"r²SCAN": {"specific_resistance_fOhm_m2": 0.677, "conductance_per_fOhm_m2": 0.6413, "perfect_crystal's_ballistic_conductance_per_fOhm_m2": 1.13, "percent_of_channels_reflected": 43.4, "program's_estimate_of_the_k_sum's_error_in_the_conductance_percent": 0.7}, "PBEsol": {"specific_resistance_fOhm_m2": 0.676, "conductance_per_fOhm_m2": 0.6423, "perfect_crystal's_ballistic_conductance_per_fOhm_m2": 1.14, "percent_of_channels_reflected": 43.4, "program's_estimate_of_the_k_sum's_error_in_the_conductance_percent": 0.7}, "LAK": {"specific_resistance_fOhm_m2": 0.689, "conductance_per_fOhm_m2": 0.6359, "perfect_crystal's_ballistic_conductance_per_fOhm_m2": 1.13, "percent_of_channels_reflected": 43.8, "program's_estimate_of_the_k_sum's_error_in_the_conductance_percent": 0.6}}, "clean_boundary's_specific_resistance_fOhm_m2": {"r²SCAN": 0.065, "PBEsol": 0.0651, "LAK": 0.067}, "added_resistance_fOhm_m2": {"r²SCAN": 0.612, "PBEsol": 0.611, "LAK": 0.622}, "added_as_percent_of_the_clean": {"r²SCAN": 941, "PBEsol": 938, "LAK": 928}, "agreement": "All 3 methods with a value have it raise the resistance, by 928% to 941%.", "in_r²SCAN": {"guest's_neighbours_within_1.25_times_its_shortest_bonds_A": {"Cu": [2.55, 2.55, 2.57, 2.57, 2.62, 2.62, 2.62, 2.62, 2.67, 2.67, 2.67, 2.67]}, "widening_over_the_clean_boundary_A": 0.11, "grains'_slide_from_the_start_A": 0.0, "largest_change_in_a_distance_under_3.5_A_from_the_start_A": 0.13, "guest's_Bader_charge_e": 1.4}, "notes_on_the_results": {"doubts": ["In r²SCAN and PBEsol and LAK this cell or the clean one lacks the second, refined self-consistent run, so their difference is less sure."]}}, {"guests_per_nm2": 4.72, "guests'_spacing_along_their_rows_and_between_those_A": [4.4, 4.8], "doubts": ["Some of these results are doubtful; see the notes after them."], "results": {"r²SCAN": {"specific_resistance_fOhm_m2": 0.745, "conductance_per_fOhm_m2": 0.6145, "perfect_crystal's_ballistic_conductance_per_fOhm_m2": 1.13, "percent_of_channels_reflected": 45.8, "program's_estimate_of_the_k_sum's_error_in_the_conductance_percent": 0.6}, "PBEsol": {"specific_resistance_fOhm_m2": 0.756, "conductance_per_fOhm_m2": 0.6114, "perfect_crystal's_ballistic_conductance_per_fOhm_m2": 1.14, "percent_of_channels_reflected": 46.2, "program's_estimate_of_the_k_sum's_error_in_the_conductance_percent": 0.6}, "LAK": {"specific_resistance_fOhm_m2": 0.762, "conductance_per_fOhm_m2": 0.6077, "perfect_crystal's_ballistic_conductance_per_fOhm_m2": 1.13, "percent_of_channels_reflected": 46.3, "program's_estimate_of_the_k_sum's_error_in_the_conductance_percent": 0.7}}, "clean_boundary's_specific_resistance_fOhm_m2": {"r²SCAN": 0.065, "PBEsol": 0.0651, "LAK": 0.067}, "added_resistance_fOhm_m2": {"r²SCAN": 0.68, "PBEsol": 0.691, "LAK": 0.695}, "added_as_percent_of_the_clean": {"r²SCAN": 1047, "PBEsol": 1061, "LAK": 1036}, "agreement": "All 3 methods with a value have it raise the resistance, by 1036% to 1061%.", "in_r²SCAN": {"guest's_neighbours_within_1.25_times_its_shortest_bonds_A": {"Cu": [2.54, 2.54, 2.55, 2.55, 2.63, 2.63, 2.65, 2.65, 2.65, 2.65, 2.74, 2.74]}, "widening_over_the_clean_boundary_A": 0.17, "grains'_slide_from_the_start_A": 0.0, "largest_change_in_a_distance_under_3.5_A_from_the_start_A": 0.15, "guest's_Bader_charge_e": 1.39}, "notes_on_the_results": {"doubts": ["In r²SCAN and PBEsol and LAK this cell or the clean one lacks the second, refined self-consistent run, so their difference is less sure."]}}], "the_boundary": {"about": "In r²SCAN, for the clean boundary in the periodic bicrystal. A bond joins atoms within 3.05 Å. An atom is disturbed if its neighbours lie, as a root mean square, over a tenth of the shortest bond from their places in either grain.", "lattice_constants_A": [3.576, 3.576, 3.576], "energy_J_m2": 0.348, "excess_volume_A3_per_A2": 0.14, "repeat's_area_A2": 10.6, "the_boundary's_plane_is": "a mirror", "disturbed_atoms_per_nm2": 28.3, "net_bonds_missing_per_nm2": 9.4, "shortest_distances_A": {"bicrystal": {"Cu–Cu": 2.39}, "bulk": {"Cu–Cu": 2.53}}}, "structure_at_4.72_guests_per_nm2": {"guest's_place_among_the_atoms_between_counted_from_0": 17, "repeat_in_the_plane_A": [[5.0567, 0.0, 0.0], [-1.2642, 4.1928, 0.0]], "lower_crystal": {"fills_the_heights_below_A": 2.775, "vectors_A": [[-2.5284, 0.0, 0.0], [1.2642, -4.1928, 0.0], [1.2642, -1.9058, 1.0781]], "atoms_A": [["Cu", 1.905, 0.953, 5.47]]}, "atoms_between_A": [["Cu", 0.641, 0.571, 3.306], ["Cu", 3.169, 0.572, 3.312], ["Cu", 0.641, 2.858, 4.394], ["Cu", 3.168, 2.856, 4.393], ["Cu", 1.901, 0.951, 5.466], ["Cu", 4.437, 0.949, 5.464], ["Cu", -0.622, 3.238, 6.55], ["Cu", 1.903, 3.237, 6.549], ["Cu", 3.167, 1.331, 7.611], ["Cu", 0.642, 1.335, 7.638], ["Cu", 3.164, 3.609, 8.692], ["Cu", 0.646, 3.626, 8.712], ["Cu", 4.426, 1.684, 9.779], ["Cu", 1.908, 1.73, 9.821], ["Cu", -0.624, 3.919, 10.844], ["Cu", 1.899, 4.039, 10.892], ["Cu", 3.145, 2.156, 12.102], ["Ti", 0.615, 1.943, 12.102], ["Cu", 1.9, 4.039, 13.313], ["Cu", -0.623, 3.919, 13.36], ["Cu", 1.909, 1.73, 14.383], ["Cu", 4.426, 1.684, 14.425], ["Cu", 0.647, 3.626, 15.492], ["Cu", 3.165, 3.609, 15.513], ["Cu", 0.643, 1.335, 16.567], ["Cu", 3.168, 1.331, 16.593], ["Cu", 1.904, 3.237, 17.655], ["Cu", -0.621, 3.238, 17.654], ["Cu", 1.902, 0.951, 18.738], ["Cu", 4.438, 0.949, 18.74], ["Cu", 0.642, 2.858, 19.81], ["Cu", 3.169, 2.856, 19.812], ["Cu", 0.642, 0.571, 20.898], ["Cu", 3.17, 0.572, 20.892]], "upper_crystal": {"fills_the_heights_above_A": 21.429, "vectors_A": [[2.5284, 0.0, 0.0], [-1.2642, 4.1928, 0.0], [-1.2642, 1.9058, 1.0781]], "atoms_A": [["Cu", 1.906, 0.953, 18.734]]}}, "run_times": ["r²SCAN relaxation between two leads, in our DFT code (29 atoms): 22 s on 16 vCPUs (AMD EPYC).", "r²SCAN relaxation of a bicrystal and its third vector, in our DFT code (176 atoms): 149 s on 32 vCPUs (AMD EPYC).", "r²SCAN relaxation of a bicrystal and its third vector, in our DFT code (176 atoms): 11 s on one H200.", "r²SCAN relaxation between two leads, in our DFT code (232 atoms): 25 s on one H100.", "r²SCAN transmission in our DFT code, 3 runs (90 to 360 atoms): 55 to 435 s each on one H100.", "PBEsol transmission in our DFT code, 3 runs (90 to 360 atoms): 52 to 363 s each on one H100.", "LAK transmission in our DFT code, 3 runs (90 to 360 atoms): 64 to 566 s each on one H100.", "r²SCAN transmission in our DFT code (45 atoms): 321 s on 16 vCPUs (AMD EPYC).", "PBEsol transmission in our DFT code (45 atoms): 476 s on 16 vCPUs (Intel Xeon).", "LAK transmission in our DFT code (45 atoms): 633 s on 16 vCPUs (AMD EPYC).", "r²SCAN relaxation of a bicrystal and its third vector, in our DFT code, 4 runs (44 to 66 atoms): 45 to 189 s each on 16 vCPUs (AMD EPYC, Intel Xeon).", "r²SCAN relaxation between two leads, in our DFT code, 2 runs (58 to 87 atoms): 67 to 293 s each on 32 vCPUs (Intel Xeon)."]}